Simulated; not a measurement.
{"formula": "Sn5TeS4", "space_group": "C2/m", "property": "Bader charges", "method": {"name": "r²SCAN+rVV10, with Bader's analysis of the density", "program": "our DFT code", "known_error": "In our tests on over 100 crystals, our DFT code's and VASP's mean charges of an element differed by 0.01 e in the median, and by about 0.3 e at most, in perchlorates, where our DFT code's match a calculation with all the electrons."}, "notes": ["Sites are numbered by element in the order of the structure's list, and are given only where an element's atoms differ by 0.05 e or more.", "A Bader charge is not an oxidation state: in a salt it's usually smaller, and in an alloy it also counts how the atoms share the space.", "Our own script averages the atoms' charges, and gives any maximum of the density on a bond between two like atoms of a non-metal or metalloid to those atoms.", "Electrons between the atoms, as in an electride, count as an atom's unless the density has a maximum there.", "The values leave out spin–orbit coupling."], "caution": "The crystal's structure or ground state is in some doubt; see the notes after the results.", "structure": {"cell": {"a": 13.738, "b": 4.16, "c": 10.277, "beta": 119.19}, "sites": [["Sn", "2a", 0, 0, 0], ["Sn", "4i", 0.2042, 0, 0.813], ["Sn", "4i", 0.3915, 0, 0.6186], ["Te", "2c", 0, 0, 0.5], ["S", "4i", 0.2033, 0, 0.2788], ["S", "4i", 0.4175, 0, 0.1174]], "relaxed_in": "r²SCAN+rVV10", "starting_structure": "a calculated one from the Alexandria database"}, "values": {"mean_charges_e": {"Sn": 0.98, "Te": -0.71, "S": -1.04}, "charges_of_unlike_sites_e": {"Sn1": 1.07, "Sn2": 0.98, "Sn3": 0.93}, "mean_basin_volumes_Å3": {"Sn": 22.9, "Te": 35.5, "S": 26.5}}, "ground_state": {"method": "r²SCAN+rVV10", "program": "our DFT code", "energy_above_hull_meV_per_atom": 90, "magnetic_order": "none"}, "notes_on_the_results": {"notes": ["The remaining notes are on the crystal's structure and ground state.", "The ground state's bands, in r²SCAN+rVV10, touch or overlap only slightly, and that functional can close a real gap."]}, "run_times": {"this_property": ["Our DFT code, r²SCAN+rVV10 single point with Bader charges (10 atoms, 144 k-points): 32 s on 4 vCPUs (AMD EPYC)."]}}